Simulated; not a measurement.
{"step": "Si(CH3)(N(C(CH3)(NCH3))(CH3))* → SiN(C(CH3)(NCH3))(CH3)* + CH3*", "face": "Ir(111)", "about": "Part of a network of reactions for the thermal atomic layer deposition of Ir on itself. The slab was cut from the crystal at rev-vdW-DF2's lattice (a = 3.859 Å), and is 11.1 Å thick, with its lowest 67% of atoms held. In rev-vdW-DF2's tests of this slab with Cl, CO and an adatom, a finer k-mesh than the energies' moved an energy of adsorption by up to 0.02 eV (1.0%), a wider cell (where the site was the same) by 0.05 eV (2.3%), and more held layers by 0.06 eV (2.9%), where the percentages are of those energies' mean size.", "method": "Plane-wave PAW DFT in our DFT code. rev-vdW-DF2 made the structures and vibrations, from starts that learned potentials proposed, and r²SCAN+rVV10, optB88-vdW and RPBE are single points on those structures. optB88-vdW is close kin to rev-vdW-DF2, so their agreement shows little, and RPBE has no dispersion, so it binds large fragments too weakly. A star marks what is adsorbed. Each fragment is alone in its cell on a clean face, where a film that grows is crowded and rough. Energies are electronic, with no zero-point energy unless they say so. The slab is Ir96, with its lowest 64 atoms held, in a cell of 1.03 nm² by 30 Å, with a dipole correction. Its k-mesh is 2×2 shifted for structures and 3×3 shifted for energies, which are extrapolated from a Gaussian smearing of 0.2 eV. Each energy had a search for lower electronic states. rev-vdW-DF2's also tested for a magnet, and the other methods have spin only where it found one. Wavenumbers are with the slab held still, so by the reduced mass the stretch of a bond to one of its atoms is too low, by up to about half where that atom is much the lighter. Reactants and products are each at their lowest found, and apart, from runs that aren't among those timed here. Atoms count as bonded within 1.22 times the sum of their covalent radii plus 0.1 Å, and hollows of different stacking aren't told apart.", "search": "The learned potential PET-MAD began 18 scans and 40 guesses with the bonds half made, and refined the lowest, which it also tried at 24 other places. Another learned potential climbed from 32 copies of the lowest tops. DFT tried 3 of the lowest paths, and a lower one may exist. Moves between sites and conformers are taken to be faster than the step. One calculator jumped between all these structures, which is the likely cause of any warning on its trajectory's energy.", "known_errors": ["Against 15 barriers of small molecules on Ru, Rh, Ir and NiAl, derived from measurements (three are those of functionals that match molecular beams, one of them RPBE), the mean absolute error was 0.41 eV (46% of the mean size) in rev-vdW-DF2, 0.50 (55%) in r²SCAN+rVV10, 0.35 (39%) in optB88-vdW and 0.16 (18%) in RPBE. On average rev-vdW-DF2 put the 7 from the gas 0.56 eV (77%) too low, the 5 splittings on the surface 0.29 eV (31%) too low and the 3 recombinations 0.28 eV (22%) too high. In rev-vdW-DF2, 29 differences between them of over 0.2 eV (0.87 on average) were 58% off, and 86% had the right sign. So rev-vdW-DF2 missed our pass mark (0.2 eV and 25%, with differences under 50% off and 85% right in sign). RPBE met it. Trends between faces are barely tested. No measured case had a halogen, a precursor or a large ligand, or was on Mo or a silicide.", "A random 162 steps were searched again on PET-MAD alone, about three times as hard and from another seed. In rev-vdW-DF2 its top was over 0.1 eV lower (about 14% of a typical barrier) in 24, and that much higher in 11. Only 10 of the lower ones were converged saddles that lead to the products, and those were at most 0.5 eV lower.", "As a test of the program alone, VASP made r²SCAN+rVV10 single points on the same structures for 1099 steps of smaller fragments without spin. Its barriers differed from our DFT code's by a mean 0.004 eV (0.6% of their mean size), and by at most 0.03."], "outcome": "The top is a saddle that was converged on DFT's forces, with a negative curvature along its mode. DFT relaxations from its two sides gave the structures before and after it. Those could stop at 0.05 eV/Å, so either may be a shelf and no true minimum.", "top_above_the_reactants_eV": {"rev-vdW-DF2": 1.59, "r²SCAN+rVV10": 1.63, "optB88-vdW": 1.6, "RPBE": 1.56, "range": "0.07 eV, 4% of their mean size (0.04 eV without RPBE)"}, "reaction_energy_eV": {"rev-vdW-DF2": 0.71, "r²SCAN+rVV10": 0.72, "optB88-vdW": 0.7, "RPBE": 0.46, "range": "0.26 eV, 40% of their mean size (0.02 eV without RPBE)", "signs": "agree"}, "rates": {"about": "By transition-state theory, at kT/h over the highest in free energy of the top and the two sides, with no tunnelling, diffusion or count of equivalent paths. Where two fragments meet, a constant is per site, and is to be multiplied by both coverages. The adsorbate's atoms vibrate harmonically on a rigid slab, with imaginary modes and those under 50 cm⁻¹ raised to that, which understates the entropy of what is loosely bound.", "°C": [200, 300, 400], "forward": {"rev-vdW-DF2_zero_point_change_to_the_top_eV": -0.05, "rev-vdW-DF2_prefactor_over_the_top_at_300_°C_per_s": "1.1e+13", "log10_rate_constant_per_s": {"rev-vdW-DF2": [-3.4, -0.5, 1.6], "r²SCAN+rVV10": [-3.8, -0.8, 1.3], "optB88-vdW": [-3.5, -0.5, 1.5], "RPBE": [-3.1, -0.2, 1.8], "range": [0.7, 0.6, 0.5], "range_without_RPBE": [0.4, 0.3, 0.3]}}, "backward": {"rev-vdW-DF2_zero_point_change_to_the_top_eV": -0.03, "rev-vdW-DF2_prefactor_over_the_top_at_300_°C_per_s": "8.5e+11", "log10_rate_constant_per_s": {"rev-vdW-DF2": [3.0, 4.5, 5.7], "r²SCAN+rVV10": [2.6, 4.3, 5.4], "optB88-vdW": [2.7, 4.3, 5.5], "RPBE": [0.6, 2.6, 4.0], "range": [2.4, 1.9, 1.7], "range_without_RPBE": [0.4, 0.2, 0.3]}}}, "in_rev-vdW-DF2": {"apart": {"Si(CH3)(N(C(CH3)(NCH3))(CH3))*": "N to 1 Ir (×2); Si to 3 Ir", "CH3*": "C to 1 Ir", "SiN(C(CH3)(NCH3))(CH3)*": "N to 1 Ir; Si to 3 Ir"}, "along_the_path": {"before": {"eV_against_the_top_on_the_structures_mesh": -1.56, "parting_Si16–C17_Å": 1.88, "bonded": "N to 1 Ir (×2); Si to 3 Ir"}, "top": {"eV_against_the_top_on_the_structures_mesh": 0.0, "parting_Si16–C17_Å": 2.09, "bonded": "N to 1 Ir; Si to 3 Ir; C to 1 Ir"}, "after": {"eV_against_the_top_on_the_structures_mesh": -0.2, "parting_Si16–C17_Å": 2.96, "bonded": "N to 1 Ir; Si to 3 Ir; C to 2 Ir; H to 1 Ir"}}, "at_the_top": {"bonds_to_the_slab_Å": {"N5–Ir(s)": [2.17], "Si16–Ir(s)": [2.32, 2.34, 2.34], "C17–Ir(s)": [2.35]}, "own_bonds_Å": {"C1–N5": 1.47, "N5–C6": 1.33, "C6–C7": 1.51, "C6–N11": 1.36, "N11–C12": 1.47, "N11–Si16": 1.79, "Si16–C17": 2.09}, "bader_charge_e": 0.94, "bader_charges_e": {"C1": 0.3, "N5": -1.05, "C6": 1.0, "C7": 0.02, "N11": -1.4, "C12": 0.32, "Si16": 1.89, "C17": -0.51}, "work_function_eV": {"clean": 5.75, "with_it": 3.67}, "d_band_centre_of_the_bonded_atoms_when_clean_eV": -2.13, "largest_move_of_a_slab_atom_Å": 0.19, "wavenumbers_cm-1": "124i 53 70 89 95 128 165 169 189 223 227 253 256 287 292 338 368 410 445 472 517 550 611 675 746 835 968 997 1020 1073 1089 1099 1114 1163 1166 1320 1342 1354 1362 1373 1397 1411 1415 1427 1440 1446 1463 1486 2853 2877 2916 2926 2932 2947 2979 2994 3005 3025 3053 3073", "structure_Å": "C1 0.00 0.00 2.92; H2 -0.03 0.18 4.01; H3 -0.75 0.65 2.45; H4 -0.29 -1.04 2.70; N5 1.32 0.33 2.35; C6 2.35 0.14 3.16; C7 2.24 -0.79 4.35; H8 2.13 -0.24 5.29; H9 3.16 -1.39 4.42; H10 1.40 -1.48 4.23; N11 3.55 0.77 2.99; C12 4.76 0.29 3.69; H13 4.67 0.40 4.78; H14 5.61 0.90 3.35; H15 4.98 -0.75 3.43; Si16 3.85 1.99 1.72; C17 2.43 3.34 2.45; H18 2.01 4.33 2.21; H19 1.68 2.73 2.97; H20 3.27 3.61 3.13; Ir(s) 1.22 0.50 0.19; Ir(s) 3.98 0.44 -0.03; Ir(s) 2.48 2.98 0.13; Ir(s) 5.34 2.88 0.15"}}, "run_times": ["a search for a fragment's poses with the learned potential PET-MAD (116 atoms): 955 s on 16 vCPUs (AMD EPYC).", "a search for a step's saddles with the learned potential PET-MAD (116 atoms): 2,320 s on 16 vCPUs (Intel Xeon).", "rev-vdW-DF2 search for a saddle and its ends in our DFT code, with the learned potential PET-MAD choosing the steps, 2 runs (116 atoms): 1,153 to 1,633 s each on 16 vCPUs (Intel Xeon).", "rev-vdW-DF2 relaxation of a slab in our DFT code (96 atoms): 58 s on 16 vCPUs (AMD EPYC).", "rev-vdW-DF2 single point on a slab in our DFT code, with a search for lower electronic states, 3 runs (96 to 116 atoms): 37 to 622 s each on 16 vCPUs (AMD EPYC).", "r²SCAN+rVV10 single point on a slab in our DFT code, with a search for lower electronic states, 2 runs (96 to 116 atoms): 276 to 338 s each on 16 vCPUs (AMD EPYC).", "optB88-vdW single point on a slab in our DFT code, with a search for lower electronic states, 2 runs (96 to 116 atoms): 70 to 351 s each on 16 vCPUs (AMD EPYC, Intel Xeon).", "RPBE single point on a slab in our DFT code, with a search for lower electronic states, 2 runs (96 to 116 atoms): 52 to 89 s each on 16 vCPUs (AMD EPYC).", "searches for saddles and their ends with a learned potential, and not DFT (116 atoms): 27 s on one shared H100.", "rev-vdW-DF2 force constants of an adsorbate by finite differences in our DFT code, 4 runs (116 atoms): 719 to 1,726 s each on 16 vCPUs (AMD EPYC, Intel Xeon)."]}